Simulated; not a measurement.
{"fragment": "CH2CH", "formula": "C2H3", "face": "Cu(111)", "about": "Part of a network of reactions for the thermal atomic layer deposition of Cu on itself. The slab was cut from the crystal at rev-vdW-DF2's lattice (a = 3.608 Å), and is 6.2 Å thick, with its lowest 50% of atoms held. In rev-vdW-DF2's tests of this slab with Cl, CO and an adatom, a finer k-mesh than the energies' moved an energy of adsorption by up to 0.02 eV (1.4%), a wider cell (where the site was the same) by 0.03 eV (2.2%), and more held layers by 0.04 eV (3.0%), where the percentages are of those energies' mean size.", "method": "Plane-wave PAW DFT. rev-vdW-DF2 made the structures and vibrations, from starts that learned potentials proposed, and r²SCAN+rVV10, optB88-vdW and RPBE are single points on those structures. optB88-vdW is close kin to rev-vdW-DF2, so their agreement shows little, and RPBE has no dispersion, so it binds large fragments too weakly. A star marks what is adsorbed. Each fragment is alone in its cell on a clean face, where a film that grows is crowded and rough. Energies are electronic, with no zero-point energy unless they say so. The slab is Cu64, with its lowest 32 atoms held, in a cell of 0.90 nm² by 22.5 Å, with a dipole correction. Its k-mesh is 2×2 shifted for structures and 4×4 shifted for energies, which are extrapolated from a Gaussian smearing of 0.2 eV. Each energy had a search for lower electronic states. rev-vdW-DF2's also tested for a magnet, and the other methods have spin only where it found one. Free molecules and solids were relaxed in rev-vdW-DF2 too, in cells and meshes of their own, and each method has one cutoff for them and the slab. Atoms count as bonded within 1.22 times the sum of their covalent radii plus 0.1 Å, and hollows of different stacking aren't told apart. Wavenumbers are with the slab held still, so by the reduced mass the stretch of a bond to one of its atoms is too low, by up to about half where that atom is much the lighter.", "search": "The learned potential PET-MAD relaxed 40 starts, which were made by docking it at random sites. It then tried 16 changes to the lowest. Another learned potential relaxed 96 more starts. DFT relaxed 4 of the proposed structures.", "known_errors": ["Against 9 binding energies of H, O and small molecules on Ru, Rh and Ir, derived from measurements, the mean absolute error was 0.33 eV (29% of the mean size) in rev-vdW-DF2, 0.49 (43%) in r²SCAN+rVV10, 0.33 (29%) in optB88-vdW and 0.29 (25%) in RPBE. In rev-vdW-DF2, all of them were too strong. RPBE's error is mostly that of NH₃ and two alkanes, which it binds too weakly or not at all. In rev-vdW-DF2, 7 differences between them of over 0.2 eV (0.61 on average) were 25% off, and 100% had the right sign. So rev-vdW-DF2 missed our pass mark (0.2 eV and 25%, with differences under 50% off and 85% right in sign). Trends between faces are barely tested. No measured case had a halogen, a precursor or a large ligand, or was on Mo or a compound.", "A random 75 early fragments were searched again, about three times as hard and from another seed. In rev-vdW-DF2 that found a state over 0.1 eV lower (3% of a mean formation energy) in 6 of them, by at most 0.8 eV. The larger ones among them had had about 50 to 65 starts on PET-MAD, where later ones have 112."], "formation_energy_eV": {"reaction": "2 CH4(g) → CH2CH* + 2.5 H2(g)", "rev-vdW-DF2": 2.8, "r²SCAN+rVV10": 2.8, "optB88-vdW": 2.8, "RPBE": 3.55, "range": "0.75 eV, 25% of their mean size (0.00 eV without RPBE)", "signs": "agree"}, "in_rev-vdW-DF2": {"bonded": "C to 3 Cu; C to 1 Cu", "bonds_to_the_slab_Å": {"C1–Cu(s)": [1.98, 2.13, 2.27], "C3–Cu(s)": [2.28]}, "own_bonds_Å": {"C1–H2": 1.12, "C1–C3": 1.38, "C3–H4": 1.09, "C3–H5": 1.1}, "bader_charge_e": -0.39, "bader_charges_e": {"C1": -0.36, "H2": 0.01, "C3": -0.1, "H4": 0.03, "H5": 0.04}, "work_function_eV": {"clean": 5.02, "with_it": 4.61}, "d_band_centre_of_the_bonded_atoms_when_clean_eV": -2.44, "largest_move_of_a_slab_atom_Å": 0.13, "wavenumbers_cm-1": "106 137 194 262 396 476 877 911 959 1220 1296 1465 2787 2979 3056", "structure_Å": "C1 0.00 0.00 1.57; H2 -0.86 0.57 1.98; C3 1.16 0.26 2.28; H4 2.04 -0.39 2.22; H5 1.19 1.01 3.08; Cu(s) -1.37 0.91 0.00; Cu(s) -0.12 -1.34 0.11; Cu(s) 1.23 0.95 0.10"}, "run_times": ["a search for a fragment's poses with the learned potential PET-MAD (69 atoms): 173 s on 16 vCPUs (AMD EPYC).", "relaxations with a learned potential, and not DFT (69 atoms): 17 s on one shared H100.", "rev-vdW-DF2 relaxation of a slab, 5 runs (64 to 69 atoms): 33 to 210 s each on 16 vCPUs (AMD EPYC, Intel Xeon).", "rev-vdW-DF2 single point on a slab, with a search for lower electronic states, 3 runs (64 to 69 atoms): 61 to 365 s each on 16 vCPUs (AMD EPYC, Intel Xeon).", "r²SCAN+rVV10 single point on a slab, with a search for lower electronic states, 2 runs (64 to 69 atoms): 156 to 491 s each on 16 vCPUs (AMD EPYC, Intel Xeon).", "optB88-vdW single point on a slab, with a search for lower electronic states, 2 runs (64 to 69 atoms): 51 to 59 s each on 16 vCPUs (AMD EPYC).", "RPBE single point on a slab, with a search for lower electronic states, 2 runs (64 to 69 atoms): 42 to 160 s each on 16 vCPUs (AMD EPYC, Intel Xeon).", "rev-vdW-DF2 force constants of an adsorbate by finite differences in the DFT code (69 atoms): 375 s on 16 vCPUs (AMD EPYC)."]}